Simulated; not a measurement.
{"formula": "Pt2Bi5", "space_group": "C2/c", "property": "electric field gradients and quadrupole couplings", "method": {"name": "r²SCAN+rVV10", "program": "dft", "known_error": "These runs use's own PAW data, which differ from the ground state's."}, "notes": ["Spin–orbit coupling is left out, which can move the gradients at and beside Pt and Bi. In our tests it moved some heavy elements' by next to nothing, and Bi's in Bi₂Se₃ by over half.", "We haven't compared a gradient at Pt with measurement, so the known error doesn't cover it."], "caution": "Some of these results are doubtful; see the notes after them.", "values": {"sites": {"Pt": {"Vzz_1e21_V_per_m2": -1.82, "asymmetry": 0.32}, "Bi1": {"Vzz_1e21_V_per_m2": -21.5, "asymmetry": 0.79, "Vzz_axis": "at 32° to its shortest bond (to Pt)", "isotope": "209Bi", "quadrupole_coupling_size_MHz": 220, "highest_NQR_line_MHz": 34.7}, "Bi2": {"Vzz_1e21_V_per_m2": -20.1, "asymmetry": 0.41, "Vzz_axis": "at 28° to its shortest bond (to Pt)", "isotope": "209Bi", "quadrupole_coupling_size_MHz": 206, "highest_NQR_line_MHz": 33.8}, "Bi3": {"Vzz_1e21_V_per_m2": -19.6, "asymmetry": 0.76, "Vzz_axis": "at 23° to its shortest bond (to Pt)", "isotope": "209Bi", "quadrupole_coupling_size_MHz": 200, "highest_NQR_line_MHz": 31.7}}}, "structure": {"cell": {"a": 16.609, "b": 6.84, "c": 6.7, "beta": 97.2}, "sites": [["Pt", "8f", 0.1474, 0.2473, 0.2878], ["Bi", "4e", 0, 0.0536, 0.25], ["Bi", "8f", 0.0895, 0.4027, 0.9142], ["Bi", "8f", 0.1953, 0.1258, 0.6818]], "relaxed_in": "r²SCAN+rVV10", "starting_structure": "a calculated one from the Alexandria database"}, "ground_state": {"method": "r²SCAN+rVV10", "program": "dft", "energy_above_hull_meV_per_atom": 53, "magnetic_order": "none"}, "notes_on_the_results": {"notes": ["The gradients are for atoms at rest. Vzz is the tensor's principal value of largest size. A coupling is the size of eQVzz/h, for the isotope's tabulated quadrupole moment Q (Stone, IAEA, INDC(NDS)-0833, 2021, and for Bi arXiv:2503.19488). A site's number counts its element's sites in the structure's order.", "By Löwdin's projections in the DFT code, Bi1's p orbital along the axis of Vzz holds 1.08 electrons, and the two across it 1.01 each on average; Bi2's p orbital along the axis of Vzz holds 1.09 electrons, and the two across it 1.01 each on average; Bi3's p orbital along the axis of Vzz holds 1.11 electrons, and the two across it 1.02 each on average. These counts move charge from anions to cations, so they compare only between sites with like neighbours, and to about 0.03 electron. In our tests an imbalance of under 0.2 electron followed the gradient poorly.", "The gradient at Pt is what is left of large parts that cancel.", "At Pt, a coarser mesh of k-points may change the gradient by up to a quarter, or by 0.04 × 10²¹ V/m² where it is small."]}, "run_times": {"this_property": ["r²SCAN+rVV10 single point with electric field gradients (14 atoms, 504 k-points): 85 s on 16 vCPUs (Intel Xeon).", "r²SCAN+rVV10 single point with electric field gradients on a coarser k-mesh as a check (14 atoms, 256 k-points): 2.5 min on 4 vCPUs (Intel Xeon).", "r²SCAN+rVV10 single point (14 atoms, 256 k-points): 35 s on 16 vCPUs (AMD EPYC).", "Together these used 42 vCPU-minutes."]}}